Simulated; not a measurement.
{"what": "The least recoil energy that knocks AlF₃ off a surface, as in sputtering and in the ion step of plasma atomic layer etching", "surface": "fluorinated α-Al₂O₃(0001), with 15.3 bridging F per nm²", "kick": "It's given to the group AlF₃, led by its Al, with ligands that it shared with its neighbours, along the outward normal. All its atoms get the same velocity, whereas a real collision usually hits one. Of a recoil of the Al alone, only 32% would be the motion of the group as a whole, so its threshold could be quite different.", "series": "Other records change the material, its ending, the modifier, its coverage, the kicked atoms or the angle.", "method": "Born–Oppenheimer molecular dynamics in plane-wave PAW DFT, with r²SCAN in VASP, a cutoff of 400 eV and no dipole correction. It has Γ alone, Gaussian smearing of 0.08 eV, whose free energy it follows, and the PAW files Al, F and O.", "search": "The kicked atoms are given one common velocity, and the rest start still, at 0 K. Velocity Verlet moves them on VASP's forces, with no thermostat and a time step that keeps each move under about 0.1 Å. As bonds stretch, the electrons are solved again from spin-polarised starts, and a lower state is taken. A trial near the threshold then goes back to about where that state became the lower. The energy that it still gains is added to the outward motion of the kicked atoms and their ligands. A trial ends once the leading atom has turned back, or has come clear, with whatever it carries, by 2.5 Å more than the covalent radii's sum and at least 4 Å, or by 0.8 Å less once it's over the whole slab and pulled by under 0.2 eV/Å. One that does neither in 1.6 ps or 700 steps, or that nears the slab's next image, counts as not leaving. One that is clear counts as leaving if it has energy to spare. That is its kinetic energy along the normal, less the binding that remains and the numerical drift of the total energy, of which a hot molecule, or one with atoms that weren't kicked, is charged only its rise's share. The binding comes from the slab and the fragment calculated apart, each neutral and as it stands. Kicks are tried until one that takes it off and one that doesn't lie within 6%. That assumes that a stronger kick never does less, which can fail where the atom runs into others or can take them with it. Where that seemed likely, a weaker kick was tried too.", "limits": "This is one site and one direction, and counts only the first flight. What leaves is taken to be neutral, and the electrons stay in their lowest state that was found. Their total spin is free to change, which a real flight may be too quick for, and would then cost more. There are no vibrations, which would spread the threshold, and no spin–orbit coupling, which would lower it for a heavy open-shell atom. It isn't the ion energy at which sputtering begins, since an ion passes on only part of its energy, and that has to be turned outwards.", "check_against_measurements": "Three thresholds in r²SCAN were checked against electron-beam damage. A threshold's largest part is the energy to free an atom, which was checked by 24 elements' cohesive energies, without zero-point or spin–orbit terms. In r²SCAN those are a mean of 0.36 eV (6%) off, and the differences between elements 0.51 eV (25%), of which 94% have the right sign. The three thresholds meet the marks that were set beforehand, and those differences miss theirs, of 20%. Neither check has a surface of this sort, so it's unchecked.", "slab": "Al₄₂F₄₂O₄₂, over 137 Å². The slab was cut from the bulk crystal, with 4 Al–O₃–Al layers, of which the lowest is held. Each outer Al and its three O were replaced by three F. Its back has the same ending, which is held too. Its lattice is r²SCAN+rVV10's, from our DFT code. Its free atoms were relaxed in r²SCAN in VASP, to a largest force of 0.02 eV/Å.", "threshold_in_r²SCAN": {"eV": 6.4, "between_eV": [6.229, 6.572], "found": "as the middle of those two kicks, to within 2.7%", "the_Al_leaves_just_above_it_as": "AlF₃", "ratio_to_the_frozen_removal_energy": 0.7}, "the_kicked_atoms": {"about": "In r²SCAN, before the kick. Bonds are judged by distance, up to 1.25 times the covalent radii's sum, but none is counted between a compound's cations, and only one for an H on a non-metal. Bader's charges scatter by about 0.1 e between like atoms.", "kicked_mass_Da": 84.0, "depth_of_the_Al_under_the_highest_atom_Å": 0.84, "bonds_to_the_rest_Å": {"Al–O": [1.92, 1.92, 1.92], "F–Al": [1.84, 1.84, 1.84]}, "bonds_within_the_group_Å": {"Al–F": [1.76, 1.76, 1.76]}, "Bader_charges_e": {"the_kicked_Al": 2.52, "the_whole_group": -0.06, "mean_of_the_atoms_that_hold_it": {"Al": 2.53, "O": -1.66}}, "the_slab's_gap_on_these_k_points_eV": 7.76}, "frozen_removal_energy": {"about": "The energy to take the kicked atoms far away with every atom frozen, theirs and the slab's, as single points on the r²SCAN structure. The slab and the free atoms are each neutral, and each the lowest that a few starting spins led to. The other methods start from r²SCAN's electronic states, and only rVV10 has long-range dispersion. Nothing relaxes, so it's more than a desorption energy.", "eV": {"r²SCAN": 9.1, "r²SCAN+rVV10": 9.52, "PBEsol": 8.39, "RPBE": 6.57, "HSE06": 8.51}, "the_methods": "agree that it costs energy", "spread_eV": 2.95, "spread_%_of_r²SCAN's": 32.4, "moments_in_r²SCAN_μB": {"free AlF₃": 0, "the slab that is left": 0.0}}, "trials_in_r²SCAN": [{"kick_eV": 6.229, "outcome": "the Al turned back", "after_fs": 351, "steps_calculated": 119, "highest_rise_of_the_group's_centre_Å": 1.86, "drift_of_the_total_energy_%_of_the_kick": 7.1}, {"kick_eV": 6.572, "outcome": "AlF₃ leaves", "after_fs": 251, "steps_calculated": 86, "highest_rise_of_the_group's_centre_Å": 2.67, "binding_that_remains_eV": 0.01, "spare_eV": 0.01, "drift_of_the_total_energy_%_of_the_kick": 5.4}, {"kick_eV": 6.933, "outcome": "AlF₃ leaves", "after_fs": 207, "steps_calculated": 72, "highest_rise_of_the_group's_centre_Å": 2.89, "binding_that_remains_eV": 0.06, "spare_eV": 0.19, "drift_of_the_total_energy_%_of_the_kick": 4.6}, {"kick_eV": 8.001, "outcome": "AlF₃ leaves", "after_fs": 126, "steps_calculated": 48, "highest_rise_of_the_group's_centre_Å": 2.71, "kinetic_energy_along_the_normal_eV": 1.11, "binding_that_remains_eV": -0.04, "spare_eV": 1.07, "drift_of_the_total_energy_%_of_the_kick": 1.4}, {"kick_eV": 13.04, "outcome": "AlF₃ leaves", "after_fs": 71, "steps_calculated": 42, "highest_rise_of_the_group's_centre_Å": 2.83, "kinetic_energy_along_the_normal_eV": 5.42, "binding_that_remains_eV": 0.12, "spare_eV": 5.25, "drift_of_the_total_energy_%_of_the_kick": 0.5}], "the_slowest_flight_that_left": {"about": "In r²SCAN, after the kick of 6.572 eV. The rise, the kinetic energy and the pull are along the normal, for the centre of mass of the kicked atoms with any ligands that hung on them, less any that have broken away. Their moment is that within the PAW spheres, which hold only part of it.", "columns": ["fs", "rise_Å", "kinetic_energy_eV", "the_cell's_potential_energy_eV", "pull_back_eV_per_Å", "moment_μB"], "rows": [[15.09, 0.53, 3.94, 2.38, 6.79, 0.0], [37.54, 1.04, 1.16, 4.36, 3.49, 0.0], [79.54, 1.52, 0.36, 5.49, 0.47, 0.0], [145.54, 2.01, 0.18, 5.53, 0.18, 0.0], [223.53, 2.51, 0.17, 5.79, 0.21, 0.0]], "hardest_pull_eV_per_Å": 6.98, "at_a_rise_of_Å": 0.45, "as_AlF₃_comes_clear": {"angle_from_the_normal_deg": 1, "kinetic_energy_of_its_sideways_motion_eV": 0.0, "kinetic_energy_of_its_rotation_and_vibration_eV": 0.57, "kinetic_energy_of_the_slab_eV": 0.79, "largest_move_of_an_atom_of_the_slab_Å": 0.26}}, "tests_of_the_method": {"The frozen removal energy in r²SCAN on a shifted 2×2 mesh": {"eV": 9.09, "difference_eV": -0.01, "difference_%": -0.1}}, "structure": {"about": "In Å, with atoms counted from 0.", "cell": [[12.576, 0.0, 0.0], [-6.288, 10.891, 0.0], [0.0, 0.0, 20.3]], "symbols": ["F", "F", "F", "F", "F", "F", "F", "F", "F", "F", "F", "F", "F", "F", "F", "F", "F", "F", "F", "F", "F", "Al", "Al", "Al", "Al", "Al", "Al", "Al", "Al", "Al", "Al", "Al", "Al", "Al", "Al", "O", "O", "O", "O", "O", "O", "O", "O", "O", "O", "O", "O", "O", "O", "O", "O", "O", "O", "O", "O", "O", "Al", "Al", "Al", "Al", "Al", "Al", "Al", "Al", "Al", "Al", "Al", "Al", "Al", "Al", "O", "O", "O", "O", "O", "O", "O", "O", "O", "O", "O", "O", "O", "O", "O", "O", "O", "O", "O", "O", "O", "Al", "Al", "Al", "Al", "Al", "Al", "Al", "Al", "Al", "Al", "Al", "Al", "Al", "Al", "F", "F", "F", "F", "F", "F", "F", "F", "F", "F", "F", "F", "F", "F", "F", "F", "F", "F", "F", "F", "F"], "positions": [[10.91, 0.64, 2.0], [2.077, 10.684, 2.0], [-0.618, 2.905, 2.0], [9.472, 2.679, 2.0], [0.489, 5.791, 2.0], [-2.563, 5.307, 2.0], [4.082, 8.903, 2.0], [4.981, 4.235, 2.0], [-1.516, 7.573, 2.0], [-4.002, 7.347, 2.0], [5.521, 6.863, 2.0], [2.975, 6.017, 2.0], [6.568, 9.129, 2.0], [-0.409, 10.459, 2.0], [1.928, 3.751, 2.0], [-3.462, 9.975, 2.0], [7.466, 4.461, 2.0], [6.419, 2.195, 2.001], [1.03, 8.419, 2.001], [3.873, 1.349, 2.001], [1.388, 1.123, 2.001], [3.594, 10.373, 2.824], [4.492, 5.705, 2.824], [0.001, 7.261, 2.824], [-4.49, 8.817, 2.824], [8.984, 4.149, 2.824], [5.391, 1.038, 2.824], [0.899, 2.593, 2.824], [10.78, 2.075, 3.151], [-2.694, 6.742, 3.152], [5.39, 8.298, 3.151], [1.798, 5.186, 3.152], [0.899, 9.854, 3.152], [2.696, 0.519, 3.151], [6.289, 3.631, 3.152], [4.215, 7.147, 4.065], [2.286, 2.112, 4.066], [7.873, 3.188, 4.066], [6.975, 7.856, 4.065], [9.605, 0.924, 4.065], [4.28, 0.077, 4.066], [-0.212, 1.632, 4.065], [-4.767, 10.259, 4.066], [-1.11, 6.3, 4.065], [2.483, 9.412, 4.065], [0.622, 4.035, 4.066], [-0.276, 8.703, 4.065], [5.114, 2.48, 4.065], [10.371, 3.668, 4.065], [4.981, 9.891, 4.065], [5.879, 5.224, 4.065], [6.778, 0.556, 4.066], [-3.103, 8.335, 4.065], [1.388, 6.78, 4.065], [8.707, 5.591, 4.065], [3.382, 4.744, 4.066], [8.085, 1.556, 4.882], [-0.898, 4.668, 4.882], [2.695, 7.779, 4.882], [3.594, 3.112, 4.882], [-1.796, 9.335, 4.882], [0.001, 0.0, 4.882], [7.187, 6.224, 4.882], [8.983, 4.149, 5.424], [0.001, 7.261, 5.425], [5.39, 1.038, 5.424], [0.899, 2.594, 5.424], [4.492, 5.705, 5.424], [3.594, 10.372, 5.424], [-4.491, 8.817, 5.424], [0.214, 5.628, 6.242], [-2.285, 5.15, 6.242], [1.112, 0.961, 6.242], [6.565, 9.448, 6.242], [2.972, 6.336, 6.242], [9.197, 2.517, 6.242], [-1.52, 7.892, 6.242], [5.799, 6.706, 6.242], [11.189, 0.483, 6.242], [-0.684, 10.296, 6.242], [3.87, 1.669, 6.242], [-0.622, 3.225, 6.242], [3.807, 8.74, 6.242], [1.308, 8.262, 6.242], [6.697, 2.039, 6.242], [2.206, 3.594, 6.242], [8.361, 0.113, 6.242], [-3.184, 9.818, 6.242], [4.706, 4.073, 6.242], [7.463, 4.781, 6.242], [8.299, 7.184, 6.242], [10.78, 2.075, 7.163], [1.797, 5.187, 7.163], [-2.694, 6.742, 7.163], [2.696, 0.519, 7.163], [5.391, 8.298, 7.164], [0.899, 9.854, 7.164], [6.289, 3.631, 7.163], [3.594, 3.112, 7.476], [-0.897, 4.668, 7.476], [2.695, 7.78, 7.476], [-1.796, 9.335, 7.476], [8.085, 1.556, 7.476], [0.001, 0.0, 7.475], [7.187, 6.223, 7.476], [3.107, 4.581, 8.311], [-1.926, 3.512, 8.31], [0.618, 4.355, 8.311], [-2.825, 8.179, 8.31], [2.565, 1.956, 8.31], [1.667, 6.624, 8.311], [-1.384, 6.137, 8.31], [-4.772, 10.578, 8.311], [9.601, 1.243, 8.31], [4.211, 7.467, 8.311], [5.26, 9.735, 8.31], [-0.281, 9.022, 8.311], [7.057, 0.4, 8.311], [-2.283, 10.804, 8.311], [-0.486, 1.469, 8.311], [2.209, 9.248, 8.311], [6.7, 7.692, 8.311], [5.109, 2.799, 8.311], [7.598, 3.025, 8.311], [8.702, 5.911, 8.31], [6.158, 5.068, 8.311]], "held_atoms": [0, 1, 2, 3, 4, 5, 6, 7, 8, 9, 10, 11, 12, 13, 14, 15, 16, 17, 18, 19, 20, 21, 22, 23, 24, 25, 26, 27], "kicked_atoms": [98, 105, 109, 122], "direction_of_the_kick": [0, 0, 1], "moves_of_over_0.2_Å_by_the_end_of_the_trial_at_6.572_eV": {"Al 98": [-0.01, 0.01, 3.33], "F 105": [0.26, 0.19, 2.32], "F 109": [-0.3, 0.15, 2.37], "F 110": [0.2, -0.16, 0.02], "F 112": [0.05, 0.26, 0.02], "F 122": [0.02, -0.31, 2.38], "F 123": [-0.23, -0.08, 0.02]}}, "run_times": ["r²SCAN relaxation in VASP (126 atoms): 277 s on 32 vCPUs (AMD EPYC).", "single point in VASP (r²SCAN), 8 runs (122 to 126 atoms): 96 to 484 s each on 32 vCPUs (AMD EPYC, Intel Xeon).", "single points of a free atom or molecule in VASP, in several spin states (r²SCAN), 5 runs (4 atoms): 38 to 89 s each on 16 vCPUs (AMD EPYC, Intel Xeon).", "a leg of a r²SCAN trajectory in VASP, 6 runs (126 atoms): 2,111 to 4,680 s each on 32 vCPUs (AMD EPYC, Intel Xeon).", "single points in VASP (r²SCAN, r²SCAN+rVV10, PBEsol, RPBE), 2 runs (122 to 126 atoms): 146 to 269 s each on 32 vCPUs (AMD EPYC, Intel Xeon).", "single points of a free atom or molecule in VASP, in several spin states (r²SCAN, r²SCAN+rVV10, PBEsol, RPBE) (4 atoms): 77 s on 16 vCPUs (AMD EPYC).", "r²SCAN single point in VASP, with Bader's charges by critic2 (126 atoms): 146 s on 32 vCPUs (AMD EPYC).", "single points in VASP (r²SCAN, HSE06), 2 runs (122 to 126 atoms): 647 to 873 s each on 32 vCPUs (AMD EPYC).", "single points of a free atom or molecule in VASP, in several spin states (r²SCAN, HSE06) (4 atoms): 106 s on 16 vCPUs (AMD EPYC)."]}